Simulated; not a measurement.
{"formula": "Ni5In3Ge2", "space_group": "Cmcm", "property": "optical response and colour of a metal", "method": {"name": "r²SCAN", "program": "dft", "known_error": "In our tests on 21 metals, its reflectance near 633 nm missed the measured one by 4 percentage points in the median, but by 19 to 28 in copper, TiN and AuAl₂, and in an earlier test by 38 in VN."}, "notes": ["The spectrum is that of independent particles, without local fields or spin–orbit coupling. The free electrons' damping isn't calculated, but taken as 0.1 eV. The transitions between bands are smeared by 0.1 eV, and their lifetimes, which would smooth peaks and dips, are left out.", "A reflectance is a flat surface's at normal incidence, and the colour is that of its mirror reflection in daylight. They and ε are means over polarisations. The film is free-standing and has that mean ε, and the sunlight is AM1.5G. The sphere is far smaller than the wavelength, and a value for a range is a mean over photon energy. The dip is the lowest clear local minimum from 390 to 750 nm, and its place is only rough.", "The lowest plasmon is taken as the first energy at which ε₁ rises through zero with an ε₂ under 2, or under 5 if that zero is sharp. The strongest peak of energy loss can lie far higher. Over 8 eV ε₁ often grazes zero, so the plasmon can be many eV wide, and another zero could have counted. Its energy hasn't been tested against measurement."], "structure": {"cell": {"a": 3.961, "b": 12.555, "c": 11.818}, "sites": [["Ni", "4c", 0, 0.3395, 0.25], ["Ni", "8f", 0, 0.1572, 0.1435], ["Ni", "8f", 0, 0.4773, 0.6454], ["In", "4a", 0, 0, 0], ["In", "8f", 0, 0.3322, 0.0261], ["Ge", "4c", 0, 0.707, 0.25], ["Ge", "4c", 0, 0.9642, 0.25]], "relaxed_in": "r²SCAN", "starting_structure": "a calculated one from the Open Quantum Materials Database"}, "values": {"unscreened_plasma_energy_of_free_electrons_eV": 4.5, "least_unscreened_plasma_energy_over_polarisations_eV": 3.19, "polarisation_of_plasmon_and_onset": "along a", "lowest_plasmon_eV": 14.46, "interband_onset_eV": null, "reflectance_percent": {"450 nm": 42, "550 nm": 45, "633 nm": 51, "650 nm": 51}, "permittivity_at_633_nm": {"ε1": -0.11, "ε2": 16}, "dip_in_reflectance": {"wavelength_nm": 410, "reflectance_percent": 40}, "interband_ε2": {"0.5 eV": 44, "0.75 eV": 39, "1 eV": 31, "1.25 eV": 21, "1.5 eV": 18, "2 eV": 15, "3 eV": 12, "5 eV": 12}, "plasmonic_quality_−ε1/ε2_at_633_nm": 0.01, "colour_CIELAB": {"L*": 74, "a*": 3, "b*": 4, "C*": 5}, "sunlight_absorbed_by_an_opaque_piece_percent": 44, "daylight_through_a_10_nm_film_percent": 32, "width_of_hyperbolic_range_eV": 0.0, "absorption_of_a_small_sphere_in_water_um2_per_um3": {"400 to 700 nm": 16, "700 to 1350 nm": 6.5}, "mean_interband_ε2_from_800_to_2500_nm": 30}, "ground_state": {"method": "r²SCAN", "program": "dft", "energy_above_hull_meV_per_atom": 54, "magnetic_order": "none"}, "notes_on_the_results": {"notes": ["The free electrons' plasma energy is 4.50 eV (5.9 along a, 4.0 along b and 3.2 along c). The plasmon is given for light polarised along a, where the crystal conducts best. That polarisation's ε₁ first rises through zero at 2.25 eV, but with an ε₂ of 12 that is too damped to count as a plasmon. The lowest zero that is sharp, or has little loss, is the plasmon at 14.46 eV.", "Up to 8 eV, the mean ε₂ of the transitions between bands has a local peak of 15 at 3.6 eV. For light polarised along a, the ε₂ of the transitions between bands is already over 1 at 0.3 eV, the lowest energy that is looked at, so no onset is given. A clear window, in which it stays under 1 just above the plasmon, is looked for only where the plasmon lies under 5 eV.", "At 633 nm, by axis, ε is −2.0 + 14i along a, 3.8 + 17i along b and −2.1 + 17i along c. Depending on the polarisation, it reflects 51% along a, 48% along b and 53% along c, a contrast of 6 points by the unrounded values.", "The absorption of a small sphere of it in water has no strong, clear peak between 0.5 and 5 eV, but rises to 45 μm² per μm³ by 5 eV. The sphere's plasmon needs ε₁ near −3.5 and a small ε₂.", "From 1.28 eV to 2.25 eV, ε₁ is negative for one polarisation and positive for another, and that is the widest of several such stretches. But to count as hyperbolic it has to be larger in size than ε₂ in both, and no such range is 0.05 eV wide. Within that stretch it comes nearest at 1.83 eV, where ε is −3.5 + 14i along a, 3.9 + 16i along b and −1.5 + 19i along c."]}, "run_times": {"this_property": ["r²SCAN single point with independent-particle optics (20 atoms, 216 k-points, 108-point k-mesh for the optics, 301 bands, k·p interpolation between the k-points): 3.0 min on 16 vCPUs (Intel Xeon)."]}}